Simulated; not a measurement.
{"formula": "RbNaPu2Br8", "space_group": "P2/m", "property": "effective masses", "method": {"name": "r²SCAN+rVV10 without spin–orbit coupling or phonons, as the bare bands' conductivity masses, averaged over each edge's carriers at 300 K", "program": "The DFT code and BoltzTraP2 26.3.1"}, "notes": ["A carrier's mass is the harmonic mean over directions.", "The distance to the next band is the least at one k-point, among the states within 0.1 eV of the edge.", "The moments are held in their order, which a real crystal may have lost at 300 K. Another order, even of nearly the same energy, can halve or double a heavy mass.", "Values are capped at 50 mₑ. A heavier mass is only rough, and the interpolation's noise can make it far too light.", "In reality an actinide's 5f bands are much changed by spin–orbit coupling and by correlation, which are left out, so the figures for any edge that is made of them are only a rough guide.", "Coordinates of k are in the reciprocal axes of the conventional cell.", "The remaining notes are on the crystal's structure and ground state.", "A partly filled 5f shell has several states in r²SCAN, and a calculation can end in one that is up to 0.1 eV per atom above the lowest, with another gap and another ranking of the magnetic orders.", "r²SCAN puts the filled 5f levels of plutonium too high and the empty ones too low, so the real gap may be much wider than r²SCAN's, as it was by 1.5 to 2 eV in our tests of three dioxides.", "With spin–orbit coupling a gap in r²SCAN+rVV10 is usually too narrow, so it needn't be nearer the real one than the gap without.", "r²SCAN+rVV10 can choose the wrong magnetic order, or give one to a crystal that really has none."], "caution": "Some of these results are doubtful; see the notes after them.", "structure": {"cell": {"a": 6.85, "b": 8.982, "c": 7.036, "beta": 93.21}, "sites": [["Rb", "1a", 0, 0, 0], ["Na", "1b", 0, 0.5, 0], ["Pu", "2l", 0.5, 0.2571, 0.5], ["Br", "2m", 0.2698, 0, 0.6165], ["Br", "2n", 0.263, 0.5, 0.6417], ["Br", "4o", 0.2697, 0.2766, 0.1583]], "relaxed_in": "r²SCAN+rVV10", "starting_structure": "a calculated one from the Alexandria database"}, "values": {"electron_mass_mₑ": "over 50", "electron_masses_by_direction_mₑ": {"along b": 48, "at 9° from a": "over 50", "at 9° from the normal to the ab plane": "over 50"}, "electron_density_of_states_mass_mₑ": 19, "effective_density_of_conduction_states_at_300_K_per_cm3": 2e+21, "conduction_bottom_at": "zone-boundary point k = (0.5, 0, 0)", "distance_to_the_next_conduction_band_of_its_spin_eV": 0.17, "hole_mass_mₑ": "over 50", "hole_masses_by_direction_mₑ": {"normal to the bc plane": "over 50", "along c": "over 50", "along b": "over 50"}, "hole_density_of_states_mass_mₑ": 29, "effective_density_of_valence_states_at_300_K_per_cm3": 3.9e+21, "valence_top_at": "zone-boundary point k = (0, 0.5, 0)", "distance_to_the_next_valence_band_of_its_spin_eV": 0.09}, "ground_state": {"method": "r²SCAN+rVV10", "program": "dft", "energy_above_hull_meV_per_atom": 78, "magnetic_order": "antiferromagnetic", "kind_of_order_is_decided_in_this_method": false}, "notes_on_the_results": {"notes": ["Electrons, whose edge lies at the zone-boundary point k = (0.5, 0, 0): 48.5 mₑ along b, 130 at 9° from a and 400 at 9° from the normal to the ab plane, with a harmonic mean of 96. Their density-of-states mass, with all bands and valleys, is 18.7 mₑ. At the edge's own wavevector, the next band of its spin lies 0.20 eV higher. Among the states within 0.1 eV of the edge, that vertical distance falls to about 0.17 eV.", "The valence band comes within 0.02 eV of its top at the zone-boundary point k = (0.5, 0, 0) too.", "Holes, whose edge lies at the zone-boundary point k = (0, 0.5, 0): 1300 mₑ normal to the bc plane, 1800 along c and 34000 along b, with a harmonic mean of 2200. Their band comes within 0.02 eV of that edge at the zone-boundary point k = (0.5, 0, 0), where the gap counts as direct. Their density-of-states mass, with all bands and valleys, is 28.7 mₑ. At the edge's own wavevector, the next band of its spin lies 0.12 eV lower. Among the states within 0.1 eV of the edge, that vertical distance falls to about 0.09 eV.", "HSE06 puts the valence top at zone-boundary point k = (0.5, 0, −0.5), so the holes' masses may differ from these.", "The gap of these bands, 1.07 eV, is well under HSE06's, 3.44, so their edges may be other states than the real ones, or have other shapes.", "The remaining notes are on the crystal's structure and ground state.", "The ground state's moments on plutonium are the spins alone, without the orbital moments that spin–orbit coupling brings. The real moments on plutonium, and their order, may be quite different, or they may vanish.", "The magnetic order is undecided, since the lowest states are too close to rank with confidence.", "The gap depends on the order: in r²SCAN+rVV10 and on the same k-points, another state, with a net moment of 10.0 μB per formula unit, has a gap that is 0.17 eV narrower."], "on_the_method": {"known_error": "We have no test on magnets or on bands as narrow as its electrons' and holes', whose masses depend strongly on the functional, and whose real carriers often hop as small polarons."}}, "run_times": {"this_property": ["r²SCAN+rVV10 single point with band energies, 4 runs (12 atoms, 96 k-points, spin-polarised): from 1.7 min (bands at 40 k-points) to 4.9 min (bands at 320 k-points) on 16 vCPUs (Intel Xeon), summing to 12 min.", "BoltzTraP2, band interpolation and Boltzmann transport (12 atoms, 12 bands, 44 irreducible k-points): 5 s on 4 vCPUs (Intel Xeon).", "Together these used 3.2 vCPU-hours."]}}